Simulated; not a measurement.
{"step": "CH3CH(CH2)OH* → CH3C(CH2)OH* + H*", "face": "Rh(111)", "about": "Part of a network of reactions for the thermal atomic layer deposition of Rh on itself. The slab was cut from the crystal at rev-vdW-DF2's lattice (a = 3.811 Å), and is 6.6 Å thick, with its lowest 50% of atoms held. In rev-vdW-DF2's tests of this slab with Cl, CO and an adatom, a finer k-mesh than the energies' moved an energy of adsorption by up to 0.01 eV (0.6%), a wider cell (where the site was the same) by 0.04 eV (2.1%), and more held layers by 0.06 eV (3.0%), where the percentages are of those energies' mean size. The clean slab has no moment in rev-vdW-DF2, but r²SCAN+rVV10 has a magnetic state that is 3 meV an atom lower, which isn't used.", "method": "Plane-wave PAW DFT in our DFT code. rev-vdW-DF2 made the structures and vibrations, from starts that learned potentials proposed, and r²SCAN+rVV10, optB88-vdW and RPBE are single points on those structures. optB88-vdW is close kin to rev-vdW-DF2, so their agreement shows little, and RPBE has no dispersion, so it binds large fragments too weakly. A star marks what is adsorbed. Each fragment is alone in its cell on a clean face, where a film that grows is crowded and rough. Energies are electronic, with no zero-point energy unless they say so. The slab is Rh64, with its lowest 32 atoms held, in a cell of 1.01 nm² by 25 Å, with a dipole correction. Its k-mesh is 2×2 shifted for structures and 3×3 shifted for energies, which are extrapolated from a Gaussian smearing of 0.2 eV. Each energy had a search for lower electronic states. rev-vdW-DF2's also tested for a magnet, and the other methods have spin only where it found one. Wavenumbers are with the slab held still, so by the reduced mass the stretch of a bond to one of its atoms is too low, by up to about half where that atom is much the lighter. Reactants and products are each at their lowest found, and apart, from runs that aren't among those timed here. Atoms count as bonded within 1.22 times the sum of their covalent radii plus 0.1 Å, and hollows of different stacking aren't told apart.", "search": "The learned potential PET-MAD began 18 scans and 40 guesses with the bonds half made, and refined the lowest, which it also tried at 24 other places. Another learned potential climbed from 32 copies of the lowest tops. DFT tried 4 of the lowest paths, and a lower one may exist. Moves between sites and conformers are taken to be faster than the step. One calculator jumped between all these structures, which is the likely cause of any warning on its trajectory's energy.", "known_errors": ["Against 15 barriers of small molecules on Ru, Rh, Ir and NiAl, derived from measurements (three are those of functionals that match molecular beams, one of them RPBE), the mean absolute error was 0.41 eV (46% of the mean size) in rev-vdW-DF2, 0.50 (55%) in r²SCAN+rVV10, 0.35 (39%) in optB88-vdW and 0.16 (18%) in RPBE. On average rev-vdW-DF2 put the 7 from the gas 0.56 eV (77%) too low, the 5 splittings on the surface 0.29 eV (31%) too low and the 3 recombinations 0.28 eV (22%) too high. In rev-vdW-DF2, 29 differences between them of over 0.2 eV (0.87 on average) were 58% off, and 86% had the right sign. So rev-vdW-DF2 missed our pass mark (0.2 eV and 25%, with differences under 50% off and 85% right in sign). RPBE met it. Trends between faces are barely tested. No measured case had a halogen, a precursor or a large ligand, or was on Mo or a silicide.", "A random 162 steps were searched again on PET-MAD alone, about three times as hard and from another seed. In rev-vdW-DF2 its top was over 0.1 eV lower (about 14% of a typical barrier) in 24, and that much higher in 11. Only 10 of the lower ones were converged saddles that lead to the products, and those were at most 0.5 eV lower.", "As a test of the program alone, VASP made r²SCAN+rVV10 single points on the same structures for 1099 steps of smaller fragments without spin. Its barriers differed from our DFT code's by a mean 0.004 eV (0.6% of their mean size), and by at most 0.03."], "outcome": "The top is a saddle that was converged on DFT's forces, with a negative curvature along its mode. DFT relaxations from its two sides gave the structures before and after it. Those could stop at 0.05 eV/Å, so either may be a shelf and no true minimum.", "top_above_the_reactants_eV": {"rev-vdW-DF2": 0.55, "r²SCAN+rVV10": 0.53, "optB88-vdW": 0.72, "RPBE": 0.75, "range": "0.22 eV, 35% of their mean size (0.19 eV without RPBE)"}, "reaction_energy_eV": {"rev-vdW-DF2": -0.36, "r²SCAN+rVV10": -0.43, "optB88-vdW": -0.26, "RPBE": -0.05, "range": "0.38 eV, 138% of their mean size (0.17 eV without RPBE)", "signs": "agree"}, "rates": {"about": "By transition-state theory, at kT/h over the highest in free energy of the top and the two sides, with no tunnelling, diffusion or count of equivalent paths. Where two fragments meet, a constant is per site, and is to be multiplied by both coverages. The adsorbate's atoms vibrate harmonically on a rigid slab, with imaginary modes and those under 50 cm⁻¹ raised to that, which understates the entropy of what is loosely bound.", "°C": [200, 300, 400], "forward": {"rev-vdW-DF2_zero_point_change_to_the_top_eV": -0.23, "rev-vdW-DF2_prefactor_over_the_top_at_300_°C_per_s": "1.1e+13", "log10_rate_constant_per_s": {"rev-vdW-DF2": [9.6, 10.2, 10.7], "r²SCAN+rVV10": [9.7, 10.4, 10.8], "optB88-vdW": [7.7, 8.7, 9.4], "RPBE": [7.4, 8.4, 9.2], "range": [2.3, 2.0, 1.6], "range_without_RPBE": [2.0, 1.7, 1.4]}}, "backward": {"rev-vdW-DF2_zero_point_change_to_the_top_eV": -0.06, "rev-vdW-DF2_prefactor_over_the_top_at_300_°C_per_s": "4.5e+13", "log10_rate_constant_per_s": {"rev-vdW-DF2": [4.6, 6.2, 7.4], "r²SCAN+rVV10": [4.0, 5.7, 7.0], "optB88-vdW": [3.8, 5.6, 6.8], "RPBE": [5.7, 7.1, 8.2], "range": [1.9, 1.5, 1.4], "range_without_RPBE": [0.8, 0.6, 0.6]}}}, "in_rev-vdW-DF2": {"apart": {"CH3CH(CH2)OH*": "C to 1 Rh; O to 1 Rh", "CH3C(CH2)OH*": "C to 1 Rh (×2); O to 1 Rh", "H*": "H to 3 Rh"}, "along_the_path": {"before": {"eV_against_the_top_on_the_structures_mesh": -0.22, "parting_C4–H5_Å": 1.18, "bonded": "C to 2 Rh; H to 1 Rh (×2)"}, "top": {"eV_against_the_top_on_the_structures_mesh": 0.0, "parting_C4–H5_Å": 1.44, "bonded": "C to 3 Rh; C to 1 Rh; H to 1 Rh"}, "after": {"eV_against_the_top_on_the_structures_mesh": -0.69, "parting_C4–H5_Å": 2.48, "bonded": "C to 3 Rh; C to 1 Rh; H to 3 Rh"}}, "at_the_top": {"bonds_to_the_slab_Å": {"C1–Rh(s)": [2.28, 2.3, 2.37], "C4–Rh(s)": [2.31], "H5–Rh(s)": [1.65]}, "own_bonds_Å": {"C1–C4": 1.5, "C4–C6": 1.52, "C4–O10": 1.38}, "bader_charge_e": -0.05, "bader_charges_e": {"C1": -0.25, "C4": 0.5, "C6": 0.04, "O10": -1.05}, "work_function_eV": {"clean": 5.43, "with_it": 4.87}, "d_band_centre_of_the_bonded_atoms_when_clean_eV": -1.77, "largest_move_of_a_slab_atom_Å": 0.12, "wavenumbers_cm-1": "620i 59 69 114 178 228 239 261 412 440 447 485 536 674 816 950 989 1009 1053 1088 1201 1257 1320 1354 1416 1433 1827 2622 2710 2937 3009 3034 3353", "structure_Å": "C1 0.00 0.00 1.75; H2 -0.93 0.57 2.04; H3 0.86 0.63 2.12; C4 0.02 -1.35 2.39; H5 -0.26 -2.48 1.55; C6 -1.14 -1.66 3.33; H7 -1.12 -2.71 3.64; H8 -2.09 -1.45 2.82; H9 -1.05 -1.02 4.22; O10 1.21 -1.72 3.00; H11 1.96 -1.50 2.39; Rh(s) 1.36 0.68 0.05; Rh(s) 0.00 -1.71 0.11; Rh(s) -1.38 0.69 0.04"}}, "run_times": ["a search for a fragment's poses with the learned potential PET-MAD (75 atoms): 522 s on 16 vCPUs (AMD EPYC).", "a search for a step's saddles with the learned potential PET-MAD (75 atoms): 1,084 s on 16 vCPUs (AMD EPYC).", "rev-vdW-DF2 search for a saddle and its ends in our DFT code, with the learned potential PET-MAD choosing the steps, 2 runs (75 atoms): 420 to 1,084 s each on 16 vCPUs (AMD EPYC).", "rev-vdW-DF2 relaxation of a slab in our DFT code (64 atoms): 27 s on 16 vCPUs (AMD EPYC).", "rev-vdW-DF2 single point on a slab in our DFT code, with a search for lower electronic states, 3 runs (64 to 75 atoms): 18 to 477 s each on 16 vCPUs (AMD EPYC).", "r²SCAN+rVV10 single point on a slab in our DFT code, with a search for lower electronic states, 2 runs (64 to 75 atoms): 101 to 262 s each on 16 vCPUs (AMD EPYC).", "optB88-vdW single point on a slab in our DFT code, with a search for lower electronic states, 2 runs (64 to 75 atoms): 40 to 75 s each on 16 vCPUs (AMD EPYC).", "RPBE single point on a slab in our DFT code, with a search for lower electronic states, 2 runs (64 to 75 atoms): 29 to 89 s each on 16 vCPUs (AMD EPYC).", "searches for saddles and their ends with a learned potential, and not DFT (75 atoms): 21 s on one shared H100.", "rev-vdW-DF2 force constants of an adsorbate by finite differences in our DFT code, 2 runs (75 atoms): 694 to 924 s each on 16 vCPUs (AMD EPYC)."]}